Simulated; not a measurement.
{"formula": "Y4MnS7", "space_group": "Cm", "property": "spontaneous polarisation and its reversal", "method": {"name": "r²SCAN, by the Berry phase along a path from a relaxed non-polar structure, at 0 K", "program": "The DFT code, with our own scripts for that structure, the path, the branch and the barrier", "known_error": "In our tests on 22 ferroelectric phases, the polarisation at 0 K was typically 28% from the one measured at finite temperature and usually too high, by half or more in all five with barriers under 5 meV per atom. At worst it was 6.6 times the measured one in SrBi₂Ta₂O₉ and 3.5 times in Sn₂P₂S₆, or 1.9 and 2.3 times other published values, which we took up only after seeing those misses. No measurement tests the barrier or the field."}, "notes": ["The polarisation is the change from the reference, a non-polar structure halfway to the reversed crystal, on the one branch that the Berry phase follows over 11 points of a path from there to the crystal, which are interpolated and not relaxed. It is the charge that this route carries, and one that moves other atoms, or turns whole molecules, can give another size or the opposite sign.", "The components add as vectors along the cell's oblique axes, and so aren't projections.", "The reference was relaxed with its symmetry held, and is given with its own axes, origin and order of sites.", "The ideal field comes from the path's steepest slope of the energy against the polarisation, with the whole crystal turning over at once. Real crystals switch at far lower fields, by moving the walls between domains, if they don't break down first.", "Of three far references that were found, DFT was given only the one that a learned potential, PET-OMat, chose after relaxing each itself. No value here is the potential's.", "References were sought only in the cell of the crystal's magnetic order. An antipolar order that needs a larger cell wasn't tried, and could lie far lower, even below the crystal.", "The remaining notes are on the crystal's structure and ground state.", "r²SCAN can choose the wrong magnetic order, or give one to a crystal that really has none."], "caution": "Some of these results are doubtful; see the notes after them.", "structure": {"cell": {"a": 12.553, "b": 3.806, "c": 11.473, "beta": 105.22}, "sites": [["Y", "2a", 0, 0, 0], ["Y", "2a", 0.1179, 0, 0.4387], ["Y", "2a", 0.3073, 0, 0.2023], ["Y", "2a", 0.6929, 0, 0.7967], ["Mn", "2a", 0.8893, 0, 0.5846], ["S", "2a", 0.0368, 0, 0.7822], ["S", "2a", 0.2724, 0, 0.6525], ["S", "2a", 0.3393, 0, 0.9534], ["S", "2a", 0.5041, 0, 0.5167], ["S", "2a", 0.6602, 0, 0.0578], ["S", "2a", 0.7483, 0, 0.3667], ["S", "2a", 0.9642, 0, 0.2216]], "relaxed_in": "r²SCAN", "starting_structure": "a calculated one from the Materials Project"}, "values": {"spontaneous_polarisation_μC_per_cm2": 26.0, "switching_barrier_upper_bound_meV_per_atom": 25.5, "polar_well_depth_upper_bound_meV_per_atom": 10.3, "ideal_switching_field_upper_bound_MV_per_cm": 27.7, "its_components_along_the_axes_μC_per_cm2": {"a": 6.2, "c": 27.0}, "quanta_between_branches_μC_per_cm2": {"a": 76.1, "c": 69.5}, "shifts_along_the_polarisation_Å": {"Y1": 0.1, "Y2": 0.36, "Y3": 0.39, "Y4": 0.5, "Mn": 0.07, "S1": 0.0, "S2": 0.26, "S3": 0.21, "S4": -0.12, "S5": -0.24, "S6": -0.09, "S7": -0.02}, "reference_band_gap_eV": 0.81, "reference_energy_above_the_crystal_meV_per_atom": 10.3, "reference_structure": {"space_group": "C2/m", "cell": {"a": 12.54, "b": 3.828, "c": 11.547, "beta": 104.77}, "sites": [["Y", "4i", 0.1117, 0, 0.4118], ["Y", "4i", 0.3001, 0, 0.1727], ["Mn", "2a", 0, 0, 0], ["S", "2d", 0, 0.5, 0.5], ["S", "4i", 0.0388, 0, 0.7964], ["S", "4i", 0.257, 0, 0.6448], ["S", "4i", 0.3473, 0, 0.9497]]}}, "ground_state": {"method": "r²SCAN", "program": "dft", "energy_above_hull_meV_per_atom": 34, "magnetic_order": "antiferromagnetic"}, "notes_on_the_results": {"notes": ["The shifts of the crystal's sites run from the reference to the crystal, and are measured from the mean of the S atoms. The largest shift in any direction is 0.82 Å, of Y.", "The path has a hump, 45% of the way from the crystal to the reference. It may be far smaller or absent on a better path, and another route could be easier. Without the hump, the barrier would be the reference's own height.", "The path has a gap at every point that was calculated.", "The search went on to far references, which take a large shear, or a shift of over 1.2 Å for some atom or 0.56 Å as a root mean square. Their paths' values are printed only for comparison, since a real crystal may well not switch by so long a route.", "A far one, in space group C2/m, lies 71.5 meV per atom above the crystal. Its unrelaxed path's barrier is 71.5 meV per atom, and it carries 26.0 μC/cm².", "The remaining notes are on the crystal's structure and ground state.", "Without a U, the gap in r²SCAN of a compound with moments on an open d shell can be several times too narrow."]}, "run_times": {"this_property": ["r²SCAN relaxation, 4 runs (24 atoms, spin-polarised): from 19 s (40 k-points, 2 steps) to 48 s (18 k-points, 7 steps) on 16 vCPUs (Intel Xeon), summing to 2.5 min.", "r²SCAN single point, 2 runs (24 atoms, 90 k-points, spin-polarised): 17 to 58 s each on 16 vCPUs.", "r²SCAN single point with band energies, 6 runs (24 atoms, 90 k-points, spin-polarised): from 46 s (bands at 30 k-points) to 3.5 min (bands at 191 k-points) on 16 vCPUs (Intel Xeon), summing to 11 min.", "r²SCAN single point with Berry-phase polarisation, 23 runs (24 atoms, 48 k-points, spin-polarised): 28 s to 2.3 min each on 16 vCPUs (Intel Xeon), summing to 20 min.", "The learned potential PET-OMat, screening of polarisation-switching paths (24 atoms, 3 paths): 25 s on 4 vCPUs (AMD EPYC).", "Together these used 9.2 vCPU-hours."]}}